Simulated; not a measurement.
{"material": "amorphous SiO₂/largely crystalline HfO₂ with an oxide layer of 50% V and 50% W", "family": "dipole layers between amorphous silica and largely crystalline hafnia", "design": {"dopant": "V", "codopant": "W", "share": 50}, "added_cations_1e14_per_cm2": {"V": 3.63, "W": 3.63}, "method": "Learned potentials made this structure. NEP89 quenched the two films, and PET-MAD relaxed them, and then, with every mass set to 25 u, melted the middle of the stack at 5000 K, held it at 3200 K for 4.5 ps, cooled it to 1400 K in 9 ps and then to 100 K, and relaxed it. r²SCAN at 500 eV (PAW, Γ point, dipole correction) then relaxed it for up to 12 steps, towards 0.12 eV/Å. Atoms tagged 0 stayed where the potentials put them, and those tagged 2 moved as one body. The undoped stacks' and crystalline oxides' values were calculated beforehand in the DFT code, with the same PAW files. A threshold shift is the vacuum step of a blank, which is the same stack with a layer of HfO₂, less this stack's. Each film's order is measured by the strongest Bragg peak of its outermost 12 cations, which is 1 in a perfect crystal. With only that many atoms, even a glass has a sizeable peak by chance. They are mostly atoms that are held during the melt, so either film can be less ordered nearer the layer. A cell counts only if a chain of bonds to oxygen joins the silica to the hafnia. By our own rule, a bond is within 1.25 times the sum of two covalent radii, or 3.1 Å for Ag, Cd, Hg, Tl, Pb, Bi and Po. This test wasn't applied to the blank's cells, or to those of the check against measurements.", "check_against_measurements": "This method missed its check: for six elements, differences between mean shifts were 0.32 V off, where 0.25 was allowed and predicting no change gives 0.44. That supports a large change's direction, and not its size. The other quantities are unchecked. No measured shift was compared for V. No measured shift was compared for W.", "limits": "There is no silicon channel, gate metal or fixed charge, and the layer was put at the interface by hand. The potentials have no explicit long-range electrostatics. PET-MAD's energies favour large dipoles more than r²SCAN's do, so it probably exaggerates differences between layers. The slab's free faces can set its gap. The melt's height is fixed by an assumed volume for each oxide, which the added thickness mostly repeats.", "zero_of_the_shifts": "The blank only adds HfO₂ to HfO₂, which should shift nothing, yet its vacuum step lies 0.26 ± 0.05 V from that of the stack with no layer, for an unknown cause. So the zero of these shifts is unsure by about that much, and those from the blank were mostly more negative than the measured ones. This layer's mean shift is negative from the blank and positive from the stack with no layer, so the calculation doesn't show which way it moves a threshold.", "threshold_shift_of_all_cells_V": {"mean": -0.227, "standard_error": 0.069, "cells": 107, "mean_from_the_stack_with_no_layer": 0.031}, "r2SCAN": {"vacuum_step_hafnia_less_silica_eV": -0.874, "slab_gap_eV": 1.864, "highest_filled_state_shares": {"O": 0.95, "Si": 0.0, "Hf": 0.05, "W": 0.0, "V": 0.0}, "lowest_empty_state_shares": {"O": 0.25, "Si": 0.0, "Hf": 0.03, "W": 0.0, "V": 0.72}, "threshold_shift_V": -0.522, "largest_force_left_eV_per_angstrom": 0.115, "dopants": {"V": {"effective_coordination_number": 3.95, "oxygen_bond_angstrom": 1.736, "share_of_its_oxygens_on_Si": 0.24, "share_of_its_oxygens_on_Hf": 0.53}, "W": {"effective_coordination_number": 4.37, "oxygen_bond_angstrom": 1.822, "share_of_its_oxygens_on_Si": 0.21, "share_of_its_oxygens_on_Hf": 0.53}}, "strongest_Bragg_peak_of_the_outermost": {"Hf": 1.0, "Si": 0.65}, "fewest_bonds_to_cut_to_part_the_films": 3, "Si_O_Si_bridges": 42, "oxygens_on_one_Si": 12, "O_O_bonds": 0}, "structure_from_the_learned_potentials": {"cell_angstrom": [10.5, 10.5, 31.0], "elements": "O O Si O Si O O O O O Si Si O O O O O O O Si O O Si O O O O O Si O O O O Si O Si O Si O O Si O O O Si O O O Si O Si Si Si Si Si O O O O O O O O O Si Si Si Si O Si O Si O O O Hf O O O O O O O Hf Hf O O O O O Hf Hf O O O O O O Hf Hf O O Hf O Hf O O Hf Hf O Hf Hf O O Hf O Hf O O Hf O O O O O O Hf O Hf O O Hf O O O Hf O Hf Hf O O Hf Hf O O O O O O O O O O O W O O W O V V O W W O O O V V O O O O O", "tags": "111011001000011111000100110010101011101010011011010000000011000001111111212212121112222111212211112111111221122112221222212122221122111211222112111111111111111111111111111111", "positions_angstrom": [[4.058, 3.27, 11.075], [10.226, 4.642, 9.776], [1.217, 0.674, 9.519], [2.556, 7.418, 8.967], [0.555, 4.295, 13.004], [6.827, 4.021, 17.603], [2.048, 0.667, 8.14], [3.734, 3.728, 6.206], [1.291, 9.639, 10.062], [0.396, 8.59, 7.922], [4.088, 7.032, 8.616], [5.14, 9.681, 7.087], [4.251, 5.845, 7.529], [10.146, 3.0, 12.703], [4.477, 0.28, 10.848], [7.795, 4.159, 12.576], [0.262, 7.255, 10.156], [0.118, 5.628, 12.2], [7.866, 5.01, 7.817], [4.957, 4.532, 6.891], [5.914, 10.472, 8.289], [10.292, 1.409, 9.303], [1.022, 4.642, 8.78], [4.654, 8.32, 7.827], [8.26, 10.448, 9.506], [6.385, 9.009, 10.492], [7.579, 8.41, 8.118], [7.849, 2.363, 8.557], [8.577, 2.746, 12.514], [9.134, 9.117, 6.045], [1.993, 3.87, 12.425], [1.551, 3.405, 7.868], [6.949, 4.298, 10.165], [1.189, 8.236, 9.27], [4.897, 8.349, 14.678], [10.02, 5.97, 10.75], [4.395, 8.244, 11.877], [7.139, 3.821, 8.637], [3.54, 5.806, 11.916], [9.204, 5.132, 5.674], [2.95, 4.456, 11.273], [6.347, 9.361, 6.012], [3.873, 10.435, 6.414], [2.253, 4.839, 9.847], [5.659, 9.722, 14.468], [7.524, 7.031, 5.931], [6.138, 6.112, 12.086], [1.932, 1.548, 10.67], [2.306, 0.413, 6.556], [5.918, 10.101, 12.917], [7.704, 5.474, 6.269], [7.001, 9.549, 9.112], [0.225, 5.644, 6.062], [2.143, 3.384, 6.326], [7.676, 8.526, 6.492], [5.615, 3.677, 8.108], [6.231, 4.824, 5.862], [2.024, 1.841, 5.823], [4.957, 6.624, 9.88], [8.362, 1.974, 11.12], [0.423, 7.21, 5.606], [0.58, 5.734, 7.656], [1.295, 9.807, 5.89], [1.266, 4.502, 5.497], [0.193, 8.676, 6.331], [4.775, 6.723, 11.486], [7.308, 5.208, 11.438], [8.709, 1.472, 9.626], [8.453, 6.245, 10.953], [8.877, 7.43, 18.018], [8.096, 1.824, 13.764], [5.283, 9.551, 11.538], [9.208, 6.791, 23.668], [2.597, 9.344, 16.337], [7.458, 9.543, 25.442], [5.71, 8.254, 25.062], [3.837, 0.191, 21.87], [2.212, 4.271, 23.478], [5.63, 8.035, 19.555], [3.962, 1.861, 25.5], [2.341, 1.702, 16.189], [2.301, 6.595, 15.734], [9.59, 9.817, 13.546], [9.214, 3.012, 25.066], [0.459, 0.427, 23.968], [5.716, 4.262, 23.481], [0.464, 1.861, 25.495], [1.555, 4.212, 17.407], [4.097, 3.668, 17.31], [5.714, 2.507, 19.911], [9.208, 8.255, 25.06], [9.047, 9.14, 21.332], [3.955, 9.545, 25.436], [7.459, 7.103, 25.488], [3.955, 2.894, 21.696], [2.065, 0.334, 20.015], [8.482, 3.081, 19.406], [7.457, 5.264, 21.73], [7.46, 5.672, 23.962], [7.372, 1.32, 20.085], [7.571, 8.007, 21.841], [0.768, 1.907, 18.428], [5.943, 9.067, 21.415], [0.494, 0.187, 21.85], [3.958, 6.757, 20.088], [3.957, 7.105, 25.488], [3.96, 4.3, 25.434], [5.787, 3.996, 21.355], [3.959, 7.47, 16.222], [0.455, 9.546, 25.432], [3.958, 5.674, 23.962], [9.044, 4.115, 21.319], [4.776, 0.45, 15.192], [7.464, 1.859, 25.503], [3.96, 0.427, 23.974], [0.461, 4.302, 25.429], [0.704, 5.598, 16.213], [5.714, 9.513, 23.483], [2.21, 6.793, 23.664], [5.714, 3.009, 25.068], [2.212, 1.541, 23.68], [0.399, 8.145, 21.624], [5.709, 6.787, 23.672], [0.494, 2.776, 21.102], [2.207, 9.517, 23.478], [9.212, 4.266, 23.478], [2.213, 3.013, 25.064], [5.713, 1.538, 23.687], [2.268, 9.273, 21.401], [9.699, 5.183, 19.619], [9.21, 1.542, 23.682], [7.461, 0.424, 23.975], [0.45, 5.331, 21.83], [5.498, 0.009, 19.939], [4.002, 5.431, 21.786], [2.209, 8.257, 25.057], [7.454, 0.176, 21.872], [4.011, 1.414, 20.259], [0.459, 5.676, 23.956], [7.464, 4.299, 25.436], [9.204, 9.516, 23.482], [0.581, 6.681, 20.246], [2.332, 4.098, 21.345], [0.46, 7.106, 25.484], [3.31, 1.382, 13.013], [10.068, 7.051, 16.996], [9.492, 0.634, 19.954], [2.744, 2.955, 19.522], [5.348, 5.902, 16.109], [7.525, 2.749, 21.629], [4.028, 6.509, 18.034], [7.125, 9.828, 15.164], [2.221, 7.946, 19.826], [6.898, 0.635, 17.989], [6.441, 9.444, 18.348], [7.658, 9.554, 19.824], [4.955, 9.227, 17.252], [8.666, 0.262, 14.625], [9.662, 0.59, 15.973], [0.521, 1.209, 20.359], [2.102, 2.706, 17.872], [7.873, 6.16, 18.208], [5.235, 4.922, 17.65], [3.481, 0.346, 16.49], [3.764, 0.995, 18.14], [0.47, 4.664, 14.55], [9.582, 7.915, 19.424], [8.521, 4.466, 18.261], [3.489, 1.615, 11.468], [7.785, 8.527, 17.454], [5.33, 5.122, 19.603], [9.502, 4.288, 16.983], [2.228, 5.487, 19.928], [4.052, 8.164, 21.593]]}, "structure_after_r2SCAN": {"cell_angstrom": [10.5, 10.5, 31.0], "elements": "O O Si O Si O O O O O Si Si O O O O O O O Si O O Si O O O O O Si O O O O Si O Si O Si O O Si O O O Si O O O Si O Si Si Si Si Si O O O O O O O O O Si Si Si Si O Si O Si O O O Hf O O O O O O O Hf Hf O O O O O Hf Hf O O O O O O Hf Hf O O Hf O Hf O O Hf Hf O Hf Hf O O Hf O Hf O O Hf O O O O O O Hf O Hf O O Hf O O O Hf O Hf Hf O O Hf Hf O O O O O O O O O O O W O O W O V V O W W O O O V V O O O O O", "tags": "111011001000011111000100110010101011101010011011010000000011000001111111212212121112222111212211112111111221122112221222212122221122111211222112111111111111111111111111111111", "positions_angstrom": [[4.107, 3.274, 11.084], [10.271, 4.643, 9.831], [1.264, 0.664, 9.544], [2.556, 7.418, 8.967], [0.66, 4.352, 13.098], [7.681, 3.629, 17.898], [2.048, 0.667, 8.14], [3.734, 3.728, 6.206], [1.3, 9.628, 10.069], [0.396, 8.59, 7.922], [4.088, 7.032, 8.616], [5.14, 9.681, 7.087], [4.251, 5.845, 7.529], [10.135, 3.116, 12.982], [4.682, 0.3, 11.118], [7.76, 4.118, 12.606], [0.28, 7.247, 10.177], [0.155, 5.659, 12.285], [7.866, 5.01, 7.817], [4.957, 4.532, 6.891], [5.914, 10.472, 8.289], [10.333, 1.394, 9.322], [1.022, 4.642, 8.78], [4.654, 8.32, 7.827], [8.229, 10.484, 9.548], [6.413, 8.957, 10.485], [7.579, 8.41, 8.118], [7.849, 2.363, 8.557], [8.628, 2.76, 12.576], [9.134, 9.117, 6.045], [1.96, 3.821, 12.312], [1.551, 3.405, 7.868], [6.964, 4.297, 10.165], [1.189, 8.236, 9.27], [5.558, 7.934, 14.878], [10.062, 5.969, 10.818], [4.461, 8.219, 11.969], [7.139, 3.821, 8.637], [3.526, 5.791, 11.914], [9.204, 5.132, 5.674], [2.969, 4.441, 11.232], [6.347, 9.361, 6.012], [3.873, 10.435, 6.414], [2.298, 4.841, 9.802], [6.234, 9.336, 14.582], [7.524, 7.031, 5.931], [6.134, 6.069, 12.085], [2.073, 1.464, 10.689], [2.306, 0.413, 6.556], [6.236, 9.801, 13.028], [7.704, 5.474, 6.269], [7.001, 9.549, 9.112], [0.225, 5.644, 6.062], [2.143, 3.384, 6.326], [7.676, 8.526, 6.492], [5.615, 3.677, 8.108], [6.231, 4.824, 5.862], [2.024, 1.841, 5.823], [4.939, 6.639, 9.897], [8.534, 2.064, 11.127], [0.423, 7.21, 5.606], [0.58, 5.734, 7.656], [1.295, 9.807, 5.89], [1.266, 4.502, 5.497], [0.193, 8.676, 6.331], [4.775, 6.702, 11.507], [7.321, 5.177, 11.458], [8.745, 1.493, 9.635], [8.487, 6.21, 11.018], [9.728, 7.039, 18.337], [8.138, 1.708, 13.721], [5.44, 9.474, 11.666], [10.07, 6.334, 23.999], [3.402, 8.877, 16.797], [8.32, 9.087, 25.773], [6.572, 7.798, 25.393], [4.703, -0.248, 22.18], [3.074, 3.814, 23.809], [6.483, 7.628, 19.856], [4.824, 1.404, 25.832], [3.081, 1.233, 16.587], [3.123, 6.142, 16.048], [10.048, 10.038, 13.296], [10.076, 2.556, 25.397], [1.321, -0.03, 24.298], [6.578, 3.806, 23.812], [1.326, 1.404, 25.826], [2.385, 3.794, 17.599], [4.955, 3.236, 17.62], [6.576, 2.081, 20.26], [10.07, 7.799, 25.391], [9.888, 8.704, 21.651], [4.817, 9.088, 25.767], [8.321, 6.647, 25.82], [4.801, 2.459, 22.022], [2.91, -0.084, 20.321], [9.3, 2.684, 19.717], [8.313, 4.826, 22.049], [8.322, 5.215, 24.293], [8.238, 0.902, 20.404], [8.417, 7.574, 22.148], [1.567, 1.579, 18.793], [6.787, 8.651, 21.734], [1.357, -0.241, 22.174], [4.816, 6.337, 20.404], [4.819, 6.649, 25.819], [4.822, 3.844, 25.765], [6.64, 3.57, 21.683], [4.785, 7.025, 16.514], [1.317, 9.09, 25.764], [4.82, 5.217, 24.293], [9.9, 3.688, 21.645], [5.401, 0.028, 15.412], [8.326, 1.402, 25.834], [4.822, -0.03, 24.305], [1.323, 3.845, 25.76], [1.457, 5.216, 16.421], [6.576, 9.057, 23.814], [3.072, 6.337, 23.995], [6.576, 2.552, 25.4], [3.074, 1.084, 24.011], [1.256, 7.713, 21.957], [6.571, 6.331, 24.003], [1.361, 2.352, 21.436], [3.069, 9.06, 23.809], [10.074, 3.809, 23.81], [3.075, 2.556, 25.395], [6.575, 1.081, 24.018], [3.127, 8.846, 21.727], [10.559, 4.756, 19.943], [10.072, 1.085, 24.013], [8.323, -0.032, 24.306], [1.309, 4.899, 22.154], [6.355, -0.411, 20.253], [4.872, 4.994, 22.106], [3.071, 7.801, 25.388], [8.313, -0.265, 22.186], [4.868, 1.001, 20.576], [1.321, 5.219, 24.287], [8.326, 3.843, 25.768], [10.066, 9.06, 23.812], [1.437, 6.266, 20.573], [3.189, 3.68, 21.668], [1.322, 6.649, 25.815], [3.367, 1.505, 13.115], [10.929, 6.652, 17.324], [10.352, 0.219, 20.269], [3.605, 2.557, 19.831], [6.169, 5.482, 16.404], [8.4, 2.31, 21.962], [4.869, 6.097, 18.345], [7.776, 9.49, 15.088], [3.08, 7.537, 20.157], [7.737, 0.228, 18.302], [7.29, 9.036, 18.652], [8.52, 9.128, 20.122], [5.85, 8.786, 17.493], [9.045, 0.246, 14.484], [10.046, 0.724, 15.777], [1.377, 0.788, 20.693], [2.913, 2.324, 18.186], [8.736, 5.765, 18.557], [6.079, 4.505, 17.96], [4.262, -0.1, 16.851], [4.671, 0.556, 18.46], [0.921, 4.732, 14.628], [10.444, 7.502, 19.74], [9.375, 4.068, 18.584], [3.592, 1.623, 11.564], [8.654, 8.135, 17.741], [6.168, 4.697, 19.91], [10.352, 3.898, 17.294], [3.082, 5.076, 20.259], [4.908, 7.725, 21.922]]}, "notes_on_the_results": {"note": "This is one small cell. Its step scatters from cell to cell by 0.6 to 1.2 V, depending on the layer, so only the mean of many is a prediction. A state's shares are as the DFT code divides it among the atoms, and another division would give other shares. In 26 of the 107 cells in the mean, cutting 3 bonds or fewer would part the two films. The other 81 have a mean shift of −0.27 ± 0.08 V."}, "run_times": ["melt and quench of 2 cells with the learned potential PET-MAD, 64 runs (174 atoms): 2,150 to 5,982 s each on 4 vCPUs (AMD EPYC, Intel Xeon).", "r²SCAN relaxation, 128 runs (174 atoms): 134 to 1,128 s each on 16 vCPUs (AMD EPYC, Intel Xeon).", "HSE06 single point (174 atoms): 727 s on 16 vCPUs (AMD EPYC)."]}